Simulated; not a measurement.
{"formula": "BS", "space_group": "R-3m", "property": "electric field gradients and quadrupole couplings", "method": {"name": "r²SCAN+rVV10", "program": "dft", "known_error": "In our tests on 74 crystals, 83 quadrupole couplings of various elements lay typically 10% from the measured ones, and within 25% four times in five, though small ones can be far off."}, "notes": ["The gradients are for atoms at rest. Vzz is the tensor's principal value of largest size. A coupling is the size of eQVzz/h, for the isotope's tabulated quadrupole moment Q (Stone, IAEA, INDC(NDS)-0833, 2021).", "The remaining notes are on the crystal's structure and ground state.", "The gap in r²SCAN+rVV10 is typically 20 to 30% too narrow, by our tests."], "values": {"sites": {"B": {"Vzz_1e21_V_per_m2": -1.93, "asymmetry": 0.0, "Vzz_axis": "along c (towards a neighbouring B)", "isotope": "11B", "quadrupole_coupling_size_MHz": 1.89, "highest_NQR_line_MHz": 0.947}, "S": {"Vzz_1e21_V_per_m2": -11.6, "asymmetry": 0.0, "isotope": "33S", "quadrupole_coupling_size_MHz": 19.4, "highest_NQR_line_MHz": 9.72}}}, "structure": {"cell": {"a": 3.05, "c": 20.443}, "sites": [["B", "6c", 0, 0, 0.0415], ["S", "6c", 0, 0, 0.251]], "relaxed_in": "r²SCAN+rVV10", "starting_structure": "a calculated one from the Open Quantum Materials Database"}, "ground_state": {"method": "r²SCAN+rVV10", "program": "dft", "energy_above_hull_meV_per_atom": 0, "magnetic_order": "none"}, "notes_on_the_results": {"notes": ["By Löwdin's projections, B's p orbital along the axis of Vzz holds 0.95 electrons, and the two across it 0.71 each on average. These counts move charge from anions to cations, so they compare only between sites with like neighbours, and to about 0.03 electron. They can explain a change of tens of percent in a gradient, but no smaller one."]}, "run_times": {"this_property": ["r²SCAN+rVV10 single point with electric field gradients (4 atoms, 722 k-points): 6 s on 4 vCPUs (AMD EPYC).", "r²SCAN+rVV10 single point (4 atoms, 722 k-points): 3 s on 4 vCPUs (AMD EPYC).", "Together these used 36 vCPU-seconds."]}}